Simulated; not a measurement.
{"formula": "RuSi2", "space_group": "Cmce", "property": "effective masses", "method": {"name": "r²SCAN without spin–orbit coupling or phonons, as the bare bands' conductivity masses, averaged over each edge's carriers at 300 K", "program": "The DFT code and BoltzTraP2 26.3.1", "known_error": "We have no test on the edges of a gap that may lie between d levels, whose masses depend strongly on the functional."}, "notes": ["A carrier's mass is the harmonic mean over directions.", "The distance to the next band is the least at one k-point, among the states within 0.1 eV of the edge.", "Coordinates of k are in the reciprocal axes of the conventional cell.", "The remaining notes are on the crystal's structure and ground state.", "In an intermetallic compound, boride, carbide or silicide of a transition metal, the gap in r²SCAN can be too wide as well as too narrow."], "structure": {"cell": {"a": 10.137, "b": 8.071, "c": 8.172}, "sites": [["Ru", "8d", 0.2148, 0, 0], ["Ru", "8f", 0, 0.1887, 0.1829], ["Si", "16g", 0.1269, 0.0508, 0.7248], ["Si", "16g", 0.1277, 0.2227, 0.4441]], "relaxed_in": "r²SCAN", "starting_structure": "a calculated one from the Materials Project"}, "values": {"electron_mass_mₑ": 1.3, "electron_masses_by_direction_mₑ": {"along b": 0.83, "along a": 1.4, "along c": 2.6}, "electron_density_of_states_mass_mₑ": 1.5, "effective_density_of_conduction_states_at_300_K_per_cm3": 4.7e+19, "conduction_bottom_at": "zone-boundary point k = (1, 0, 0)", "distance_to_the_next_conduction_band_eV": 0.0, "hole_mass_mₑ": 0.2, "hole_masses_by_direction_mₑ": {"along a": 0.17, "along c": 0.22, "along b": 0.22}, "hole_density_of_states_mass_mₑ": 0.19, "effective_density_of_valence_states_at_300_K_per_cm3": 2.1e+18, "valence_top_at": "zone-boundary point k = (1, 0, 0)", "distance_to_the_next_valence_band_eV": 0.33}, "ground_state": {"method": "r²SCAN", "program": "dft", "energy_above_hull_meV_per_atom": 0, "magnetic_order": "none"}, "run_times": {"this_property": ["r²SCAN single point with band energies, 6 runs (24 atoms, 60 k-points): from 7 s (bands at 36 k-points) to 46 s (bands at 320 k-points) on 16 vCPUs (AMD EPYC), summing to 2.8 min.", "BoltzTraP2, band interpolation and Boltzmann transport (24 atoms, 7 bands, 549 irreducible k-points): 21 s on 4 vCPUs (AMD EPYC).", "Together these used 46 vCPU-minutes."]}}